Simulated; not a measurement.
{"formula": "NbWAl6", "space_group": "P4/mmm", "property": "optical response and colour of a metal", "method": {"name": "r²SCAN", "program": "dft", "known_error": "In our tests on 21 metals, its reflectance near 633 nm missed the measured one by 4 percentage points in the median, but by 19 to 28 in copper, TiN and AuAl₂, and in an earlier test by 38 in VN."}, "notes": ["The spectrum is that of independent particles, without local fields or spin–orbit coupling. The free electrons' damping isn't calculated, but taken as 0.1 eV. The transitions between bands are smeared by 0.1 eV, and their lifetimes, which would smooth peaks and dips, are left out.", "A reflectance is a flat surface's at normal incidence, and the colour is that of its mirror reflection in daylight. They and ε are means over polarisations. The film is free-standing and has that mean ε, and the sunlight is AM1.5G. The sphere is far smaller than the wavelength, and a value for a range is a mean over photon energy.", "The lowest plasmon is taken as the first energy at which ε₁ rises through zero with an ε₂ under 2, or under 5 if that zero is sharp. The strongest peak of energy loss can lie far higher. Over 8 eV ε₁ often grazes zero, so the plasmon can be many eV wide, and another zero could have counted. Its energy hasn't been tested against measurement."], "structure": {"cell": {"a": 3.819, "c": 8.397}, "sites": [["Nb", "1a", 0, 0, 0], ["W", "1d", 0.5, 0.5, 0.5], ["Al", "1b", 0, 0, 0.5], ["Al", "1c", 0.5, 0.5, 0], ["Al", "4i", 0, 0.5, 0.2543]], "relaxed_in": "r²SCAN", "starting_structure": "a guess, made by putting other elements into another crystal's structure, and relaxing or resizing it with learned potentials"}, "values": {"unscreened_plasma_energy_of_free_electrons_eV": 3.11, "least_unscreened_plasma_energy_over_polarisations_eV": 2.9, "polarisation_of_plasmon_and_onset": "none, as they are those of the mean ε", "lowest_plasmon_eV": 18.18, "interband_onset_eV": null, "reflectance_percent": {"450 nm": 55, "550 nm": 49, "633 nm": 51, "650 nm": 51}, "permittivity_at_633_nm": {"ε1": 22, "ε2": 25}, "interband_ε2": {"0.5 eV": 39, "0.75 eV": 15, "1 eV": 8.9, "1.25 eV": 8.4, "1.5 eV": 7.9, "2 eV": 25, "3 eV": 27, "5 eV": 14}, "colour_CIELAB": {"L*": 76, "a*": 3, "b*": -5, "C*": 5}, "sunlight_absorbed_by_an_opaque_piece_percent": 51, "daylight_through_a_10_nm_film_percent": 18, "width_of_hyperbolic_range_eV": 0.0, "absorption_of_a_small_sphere_in_water_um2_per_um3": {"400 to 700 nm": 5.8, "700 to 1350 nm": 3.4}, "mean_interband_ε2_from_800_to_2500_nm": 14}, "ground_state": {"method": "r²SCAN", "program": "dft", "energy_above_hull_meV_per_atom": 33, "magnetic_order": "none"}, "notes_on_the_results": {"notes": ["The free electrons' plasma energy is 3.11 eV (3.2 across c and 2.9 along c). The mean ε₁ first rises through zero at 0.85 eV, but with an ε₂ of 13 that is too damped to count as a plasmon. The lowest zero that is sharp, or has little loss, is the plasmon at 18.18 eV.", "Up to 8 eV, the mean ε₂ of the transitions between bands has a local peak of 33 at 3.2 eV. It is already over 1 at 0.3 eV, the lowest energy that is looked at, so no onset is given. A clear window, in which it stays under 1 just above the plasmon, is looked for only where the plasmon lies under 5 eV.", "At 633 nm, by axis, ε is 19 + 16i across c and 30 + 41i along c. Depending on the polarisation, it reflects 47% across c and 61% along c, a contrast of 14 points.", "Between 0.5 and 5 eV, a small sphere of it in water absorbs with its most prominent peak at 0.95 eV, where its cross-section for each volume is 6.7 μm² per μm³ and ε is −0.06 + 10i for the polarisation that absorbs most. By 5 eV that cross-section has risen further, to 37. The sphere's plasmon needs ε₁ near −3.5 and a small ε₂.", "From 5.04 eV to 6.04 eV, ε₁ is negative for one polarisation and positive for another, and that is the widest of several such stretches. But to count as hyperbolic it has to be larger in size than ε₂ in both, and no such range is 0.05 eV wide. Within that stretch it comes nearest at 5.76 eV, where ε is −4.9 + 13i across c and 3.3 + 13i along c."]}, "run_times": {"this_property": ["r²SCAN single point with independent-particle optics (8 atoms, 486 k-points, 72 bands, k·p interpolation between the k-points): 41 s on 4 vCPUs (AMD EPYC)."]}}